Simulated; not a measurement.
{"property": "capture of carriers at a defect's level", "host": "diamond", "formula": "C", "space_group": "Fd-3m", "defect": "As on a site of C next to an interstitial H", "symbol": "As_C–H_i", "level": "(+1/0)", "method": "Every value is calculated by DFT, and not measured, in our plane-wave PAW DFT code. Each is under its method's name: the screened hybrid HSE06; DD-r²SCAN, which is r²SCAN with a share of 1/ε∞ = 0.173 of unscreened exact exchange; the middle-range hybrid HISS; or plain r²SCAN, whose gap is too narrow. The cell has 216 sites, on r²SCAN's lattice, with a shifted 2×2×2 k-mesh and smooth cutoffs centred on 480 eV (HSE06 and HISS) and 510 eV (DD-r²SCAN and r²SCAN). Each charge's start came from a search of many sites, shapes and spins in r²SCAN and HSE06, on an earlier build. HSE06 relaxed those starts. To find two states that a downhill path joins, one charge's structure is then given the other charge and relaxed. Each method relaxed both states at those spins, and followed each along the line through the minima, with closed shells kept unpolarised. Lower electronic states were searched for at both minima's structures, and not at the other points. The points take a looser SCF tolerance than the default, which moved a test's energy by under 0.2 meV. Where the carrier leaves its orbital on the defect, the difference of the two curves is extended as a straight line. Levels have Kumagai and Oba's correction (Phys. Rev. B 89, 195205), and count from that method's own band edges. Cross-sections follow Alkauskas, Yan and Van de Walle (Phys. Rev. B 90, 075202), on each method's anharmonic curves. All take HSE06's electron–phonon coupling with the bands within 26 meV of the edge, uncorrected for the cell's charge, and a point charge's Sommerfeld factor at HSE06's harmonic mean mass. That analysis is by our own code. There is no spin–orbit coupling, dispersion term, vibrational entropy or narrowing of the gap by vibrations.", "lab_check": {"result": "This kind missed most of the marks that were set before it was compared with measurements. Only its levels passed. The figures are HSE06's, mostly for Si, Ge and GaN, and no gate oxide or silicon nitride was checked.", "levels": "Passed in HSE06 and DD-r²SCAN, and missed in the other two. 55 of 57 were found, and missed by 0.13 eV on average (10% of the gap), and by up to 0.67. DD-r²SCAN's missed by 0.13, HISS's by 0.18 and r²SCAN's by 0.28. Differences within a host missed by 0.14 eV, which is 90% of their mean size, though those over 0.2 eV had the right sign in 93% of pairs. The only three in oxides (Ga₂O₃ and ZnO) were all about 0.4 eV too shallow (34 to 71% of their depth). HSE06's gaps of GaN and AlN are 8% too narrow, and the other hybrids' 5 to 16% too wide. Oxides' gaps may be further off.", "relaxation_energies": "Missed. 20 were too large by 0.17 eV on average (53% of the measured mean), as an offset and not a factor, and the other hybrids' were larger still. In GaN about 0.07 eV of that comes from how the measured ones are defined. Changes within a host were good to 28%, and those over 0.1 eV had the right sign in 96% of pairs. Ten phonon energies were 37% too low, largely as they leave out the ions beyond the cell.", "light": "Missed. All 16 energies were too low, by 0.45 eV on average (17%; DD-r²SCAN's missed by 12% and HISS's by 11%) and by up to 1.3 in ZnO, though changes over 0.2 eV within a host all had the right sign. Ten widths in GaN were within 11% on average, but their order was unreliable.", "cross_sections": "Missed badly. 30 of 44 got a value. The 16 that release under three times their relaxation energy were off by a median factor of 10, and by up to 10⁵. The other 14 were off by a median factor of about 6,000, and by up to 10¹⁰ or more, nearly all too low, as were all 7 at attractive centres.", "barriers": "Missed. The cross-sections' own had a value for only 11, which missed by 0.02 eV on average, or as much as their size. Of the 16 classical barriers on the curves, 8 were under 0.1 eV, and the rest were 0.12 to 2.3 eV. So a high barrier or a small cross-section here doesn't show that the real capture is slow."}, "known_error": "A random sample, of 69 levels of 25 defects, was repeated in HSE06 in a cell about twice as large, at one k-point. In gaps over 2 eV the levels moved by 0.3% of the gap on average, the relaxation energies by 1.5% of their mean and the barriers by 5% of theirs. In narrower gaps those were 1.3%, 7% and 27%, the last mostly in a few cases. Cross-sections typically moved under twofold, but at worst by over 10⁵ (in Ge). By the later, fuller set of those repeats, about one in nine distances between the minima, and one in seven Huang–Rhys factors, moved by 10% or more. Searching 26 crossings in all coordinates changed their barriers by about 20% of their mean, and lowered 5 by over 0.1 eV. In a small cell, VASP's HSE06 repeated 172 sums of the two relaxation energies to 0.3% of their mean in the wider gaps, and to 0.5% in the narrower. In one more it ended in another electronic state, and was 55% higher. A barrier that rests on an extended curve is rough. Searching 61 defects again, with three times the random moves, found a lower state at 7 of their 183 stable charges (4%).", "definitions": "Q is the mass-weighted distance along the straight line from the higher charge's minimum (x = 0) to the lower's (x = 1). A charge's relaxation energy is its energy at the other's structure above its own minimum. Its phonon energy is from the cell's curvature along Q about that minimum, and its Huang–Rhys factor counts the phonons in its relaxation. A barrier on the curves is the least classical energy at which the two states meet, with the carrier at its band's edge. Tunnelling or a crossing off the line can make a real activation energy far lower, and a repulsive centre's field adds to it. Marcus's is (released − λ)²/4λ, for the mean relaxation energy λ, where the two are within twofold. A capture is inverted if it releases more than the final charge's relaxation energy. Light's energies are vertical ones, between the level and that band's edge. They're given where they lie in the gap and both charges keep the carrier on the defect, and don't show that it glows. A width is at half height, for a Gaussian. It takes one vibration along the line for all those in the cell, and so is narrower than they would give wherever soft and stiff ones both take part. A cross-section is for direct capture by many phonons alone, into one final structure, and is the coefficient over √(3kT/m), with the density-of-states mass. It leaves out capture through excited or hydrogen-like states, other vibrations, Auger capture and light, so a real one can be far larger. The carrier is taken to be in its band, though many oxides trap holes by themselves. A host's atom between the sites, with an empty site beside it, has sometimes just swung aside by about 1 Å, with its bonds whole. A small v is a vacancy.", "notes_with_values_in_HSE06_unless_they_name_another_method": ["Some of these results are doubtful; see the notes after them."], "band_gap_eV": {"HSE06": 5.3, "DD-r²SCAN": 5.59, "HISS": 6.02, "r²SCAN": 4.36}, "level_above_valence_band_eV": {"HSE06": 2.74, "DD-r²SCAN": 2.94, "HISS": 3.19, "r²SCAN": 2.25}, "distance_between_the_minima_u½Å": {"HSE06": 0.49, "DD-r²SCAN": 0.5, "HISS": 0.54, "r²SCAN": 0.46}, "longest_move_of_an_atom_Å": {"HSE06": 0.15, "DD-r²SCAN": 0.16, "HISS": 0.18, "r²SCAN": 0.14}, "states": [{"charge": 1, "net_spin_μB": 1, "structure_in_HSE06": "One As lies on a 4-fold site of C, with 4 C at 1.74 to 1.77 Å and 1 H at 2.16 Å. One H lies between the sites, with 2 C at 1.09 to 1.18 Å. Those two atoms are 2.16 Å apart. Of the host's other atoms, these have drawn apart: C–C from 1.54 to 2.26 Å.", "relaxation_energy_eV": {"HSE06": 0.23, "DD-r²SCAN": 0.24, "HISS": 0.27, "r²SCAN": 0.2}, "phonon_energy_meV": {"HSE06": 98, "DD-r²SCAN": 101, "HISS": 106, "r²SCAN": 97}, "Huang_Rhys_factor": {"HSE06": 2.3, "DD-r²SCAN": 2.3, "HISS": 2.6, "r²SCAN": 2.1}}, {"charge": 0, "net_spin_μB": 0, "structure_in_HSE06": "One As lies on a 4-fold site of C, with 4 C at 1.70 to 1.77 Å and 1 H at 2.07 Å. One H lies between the sites, with 2 C at 1.10 to 1.24 Å. Those two atoms are 2.07 Å apart. Of the host's other atoms, these have drawn apart: C–C from 1.54 to 2.34 Å.", "relaxation_energy_eV": {"HSE06": 0.25, "DD-r²SCAN": 0.27, "HISS": 0.31, "r²SCAN": 0.22}, "phonon_energy_meV": {"HSE06": 91, "DD-r²SCAN": 94, "HISS": 96, "r²SCAN": 92}, "Huang_Rhys_factor": {"HSE06": 2.7, "DD-r²SCAN": 2.9, "HISS": 3.3, "r²SCAN": 2.4}}], "electron_capture": {"reaction": "As_C–H_i(+1) + e⁻ → As_C–H_i(0)", "centre": "attractive", "energy_released_eV": {"HSE06": 2.55, "DD-r²SCAN": 2.65, "HISS": 2.83, "r²SCAN": 2.11}, "barrier_on_the_curves_eV": {"HSE06": "over 2.5", "DD-r²SCAN": "over 2.5", "HISS": "over 2.5", "r²SCAN": "over 2.5"}, "Marcus's_barrier_eV": {"HSE06": "over 2.5", "DD-r²SCAN": "over 2.5", "HISS": "over 2.5", "r²SCAN": "over 2.5"}, "emitted_light_eV": {"HSE06": 2.3, "DD-r²SCAN": 2.38, "HISS": 2.52, "r²SCAN": 1.89}, "its_width_at_0_K_eV": {"HSE06": 0.36, "DD-r²SCAN": 0.38, "HISS": 0.4, "r²SCAN": 0.34}, "absorbed_light_that_frees_the_carrier_eV": {"HSE06": 2.78, "DD-r²SCAN": 2.89, "HISS": 3.11, "r²SCAN": 2.31}, "doubts_on_the_cross_section": "In HSE06 the capture releases over three times its relaxation energy, where one vibration gives far too little, and other routes usually take over. An attractive centre often captures much faster through its hydrogen-like states.", "direct_multiphonon_cross_section_at_300_K_cm²": {"HSE06": "under 1e-24", "DD-r²SCAN": "under 1e-24", "HISS": "under 1e-24", "r²SCAN": "under 1e-24"}, "in_HSE06": {"coupling_eV_per_u½Å": 0.096, "coupling_taken_at": "As_C–H_i(0)", "Sommerfeld_factor_at_300_K": 17.0}}, "hole_capture": {"reaction": "As_C–H_i(0) + h⁺ → As_C–H_i(+1)", "centre": "neutral", "energy_released_eV": {"HSE06": 2.74, "DD-r²SCAN": 2.94, "HISS": 3.19, "r²SCAN": 2.25}, "barrier_on_the_curves_eV": {"HSE06": "over 2.5", "DD-r²SCAN": "over 2.5", "HISS": "over 2.5", "r²SCAN": "over 2.5"}, "Marcus's_barrier_eV": {"HSE06": "over 2.5", "DD-r²SCAN": "over 2.5", "HISS": "over 2.5", "r²SCAN": "over 2.5"}, "emitted_light_eV": {"HSE06": 2.52, "DD-r²SCAN": 2.7, "HISS": 2.91, "r²SCAN": 2.05}, "its_width_at_0_K_eV": {"HSE06": 0.3, "DD-r²SCAN": 0.3, "HISS": 0.31, "r²SCAN": 0.29}, "absorbed_light_that_frees_the_carrier_eV": {"HSE06": 2.99, "DD-r²SCAN": 3.21, "HISS": 3.5, "r²SCAN": 2.47}, "doubts_on_the_cross_section": "In HSE06 the capture releases over three times its relaxation energy, where one vibration gives far too little, and other routes usually take over.", "direct_multiphonon_cross_section_at_300_K_cm²": {"HSE06": "under 1e-24", "DD-r²SCAN": "under 1e-24", "HISS": "under 1e-24", "r²SCAN": "under 1e-24"}, "in_HSE06": {"coupling_eV_per_u½Å": 0.15, "coupling_taken_at": "As_C–H_i(+1)", "Sommerfeld_factor_at_300_K": 1.0}}, "agreement_between_methods": {"the_level_lies": {"in the gap's upper half": "HSE06, DD-r²SCAN, HISS and r²SCAN"}, "the_lower_barrier_on_the_curves_is": {"neither, within 0.05 eV or both too high": "HSE06, DD-r²SCAN, HISS and r²SCAN"}, "the_electron's_capture_is": {"inverted": "HSE06, DD-r²SCAN, HISS and r²SCAN"}, "the_hole's_capture_is": {"inverted": "HSE06, DD-r²SCAN, HISS and r²SCAN"}, "range_of_λ_among_the_hybrids_as_percent_of_its_mean": 21}, "atoms_in_HSE06": {"orbital_that_takes_the_carrier": "By Löwdin's projections at x = 0.5 and one k-point, which can make like atoms differ, it has 39% on C2 (mostly p) and 35% on C1 (mostly p), and 3% on the half of the atoms that is furthest from the defect.", "bonds_and_near_distances_that_change_most_Å_from_+1_to_0": ["C1–H1 1.094 → 1.239", "C2–H1 1.180 → 1.102", "C1–As1 1.739 → 1.696", "C7–C1 1.452 → 1.432", "C8–C1 1.452 → 1.432", "C9–C10 1.522 → 1.505"], "columns": "atom | place at x = 0, in Å from the defect's middle | move to x = 1, in Å | moments at x = 0 and 1, in μB", "nearest_atoms": ["H1 | -0.73 0.31 -0.73 | 0.03 -0.15 0.03 | 0.05 0.00", "As1 | 0.73 -0.31 0.73 | -0.01 0.03 -0.01 | 0.02 0.00", "C1 | -0.11 0.96 -0.11 | 0.05 0.04 0.05 | 0.23 0.00", "C2 | -1.28 -0.57 -1.28 | 0.00 0.00 0.00 | 0.37 0.00", "C3 | 1.75 0.70 1.75 | 0.01 -0.01 0.01 | 0.00 0.00", "C4 | 1.72 -1.34 -0.31 | -0.01 0.01 0.00 | 0.00 0.00", "C5 | -0.31 -1.34 1.72 | 0.00 0.01 -0.01 | 0.00 0.00", "C6 | -2.01 0.52 -2.01 | 0.01 -0.01 0.01 | 0.02 0.00", "C7 | 0.77 1.58 -1.08 | 0.00 0.00 0.01 | 0.01 0.00", "C8 | -1.08 1.58 0.77 | 0.01 0.00 0.00 | 0.02 0.00", "C9 | -0.20 -1.27 -2.01 | -0.02 -0.01 -0.01 | 0.02 0.00", "C10 | -1.07 -2.15 -2.89 | 0.00 -0.01 -0.01 | 0.02 0.00"]}, "curves_in_HSE06": {"columns": "x | Q in u½Å | the cell's energy in eV above its own minimum, of As_C–H_i(+1) | of As_C–H_i(0). Brackets mark a point that the curve leaves out, as one charge's electrons are changing their state there or before it, and a dash one that wasn't obtained.", "points": ["-2.58 | -1.27 | 2.538 | 3.773", "-1.92 | -0.95 | 1.398 | 2.488", "-1.33 | -0.66 | 0.630 | 1.512", "-0.74 | -0.36 | 0.177 | 0.798", "0.00 | 0.00 | 0.000 | 0.249", "0.25 | 0.12 | 0.017 | 0.138", "0.50 | 0.25 | 0.063 | 0.061", "0.75 | 0.37 | 0.135 | 0.015", "1.00 | 0.49 | 0.229 | 0.000", "1.76 | 0.87 | 0.642 | 0.138", "2.59 | 1.28 | 1.307 | 0.598", "3.44 | 1.70 | 2.233 | 1.386", "4.37 | 2.16 | 3.514 | 2.570"]}, "host_crystal": {"primitive_cell_Å": ["0.0000 1.7799 -1.7799", "-1.7799 -1.7799 0.0000", "0.0000 1.7799 1.7799"], "supercell_matrix": [[-3, 0, 3], [-3, 0, -3], [-3, -6, -3]], "nearest_image_Å": 10.7, "means_over_directions_in_r²SCAN": {"optical_permittivity": 5.78, "static_permittivity": 5.78}, "masses_of_one_band_and_valley_in_HSE06": {"electron": {"density_of_states": 0.48, "harmonic_mean": 0.37}, "hole": {"density_of_states": 0.61, "harmonic_mean": 0.33}}}, "notes_on_the_results": {"notes_with_values_in_HSE06_unless_they_name_another_method": ["This As_C–H_i(0) lies 0.25 eV above the lowest that was found at that charge, and so is metastable. The level between the two charges' lowest states is at 2.49 eV from the valence band's edge.", "In the search for starts this pair at +1 lay above its separated parts at every Fermi level, so there it isn't bound, and would last only while they can't move."]}, "run_times": ["HSE06 relaxation and search for lower electronic states in our DFT code, 4 runs (217 atoms): 28 to 35 s each on one H100.", "HSE06 in our DFT code: both charges' relaxations, the points of both curves, and the searches for lower electronic states (217 atoms): 261 s on one H100.", "HSE06 relaxation of the perfect supercell, and band edges in the primitive cell, in our DFT code (216 atoms): 11 s on one H200.", "HSE06 electron–phonon couplings with the band edges in our DFT code (217 atoms): 158 s on one H100.", "DD-r²SCAN in our DFT code: both charges' relaxations, the points of both curves, and the searches for lower electronic states (217 atoms): 325 s on one H100.", "DD-r²SCAN relaxation of the perfect supercell, and band edges in the primitive cell, in our DFT code (216 atoms): 16 s on one H200.", "HISS in our DFT code: both charges' relaxations, the points of both curves, and the searches for lower electronic states (217 atoms): 372 s on one H100.", "HISS relaxation of the perfect supercell, and band edges in the primitive cell, in our DFT code (216 atoms): 32 s on one H200.", "r²SCAN in our DFT code: both charges' relaxations, the points of both curves, and the searches for lower electronic states (217 atoms): 1,324 s on 32 vCPUs (AMD EPYC 9755).", "r²SCAN relaxation of the perfect supercell, and band edges in the primitive cell, in our DFT code (216 atoms): 22 s on 32 vCPUs (AMD EPYC)."]}